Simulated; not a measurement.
{"formula": "ErZn", "space_group": "Pm-3m", "property": "vacancy", "of": {"defect": "Zn vacancy", "charge": 0}, "method": {"name": "r²SCAN supercell, relaxed in a fixed cell", "program": "our DFT code", "known_error": "In 25 pure metals the vacancy's energy was 0.3 eV from the measured one on average and up to 1.1 eV off; no alloy or metallic compound was checked, and of magnetic compounds only two oxides, whose O vacancies were 0.3 and 0.9 eV too high."}, "notes": ["It is in a supercell of 54 atoms that repeats every 10.5 Å.", "Its cell was run without spin, so no moment was looked for.", "The 4f electrons of Er are held in the core, so their moments are left out, and their number can't change beside a vacancy.", "In the compound the chemical potential of Zn is at most its element's, and wherever it is lower, the vacancy costs less by as much.", "The remaining notes are on the crystal's structure and ground state.", "Er is calculated as trivalent, with its 4f electrons held in the core, so their moment and levels are left out. Its PAW file is pslibrary's, regenerated with an added f projector that was set by agreement with VASP."], "structure": {"cell": {"a": 3.509}, "sites": [["Er", "1a", 0, 0, 0], ["Zn", "1b", 0.5, 0.5, 0.5]], "relaxed_in": "r²SCAN", "starting_structure": "a calculated one from the Materials Project"}, "values": {"formation_energy_with_its_atom_put_in_its_element_eV": 1.46, "the_same_with_no_atom_moved_eV": 1.5, "element_as": "hcp Zn (space group P6_3/mmc)", "change_of_net_moment_without_4f_moments_muB": null}, "ground_state": {"method": "r²SCAN", "program": "our DFT code", "energy_above_hull_meV_per_atom": 0, "magnetic_order_without_4f_moments": "none"}, "notes_on_the_results": {"notes": ["Relaxing moves the nearest atoms: 8 Er by under 0.01 Å; 6 Zn by 0.06 Å outwards.", "A learned potential (PET-OMat) gave DFT its first guess, and found no other low minimum by pushing the atoms around this vacancy."]}, "run_times": {"this_property": ["The learned potential PET-OMat, relaxations of a supercell with a vacancy (53 atoms, 1 defect position): 43 s on 16 vCPUs (AMD EPYC).", "Our DFT code, r²SCAN relaxation in a fixed cell, 2 runs (3×3×3 k-mesh): 24 s (53 atoms, 4 steps) and 43 s (54 atoms, 3 steps) on 16 vCPUs (Intel Xeon).", "Our DFT code, r²SCAN single point, 2 runs (2 atoms): 4 s (9×9×9 k-mesh) and 11 s (3,456 k-points) on 4 vCPUs (Intel Xeon).", "Our DFT code, r²SCAN single point, 2 runs (53 atoms): 7 s (3×3×3 k-mesh) and 36 s (128 k-points) on 16 vCPUs.", "Together these used 42 vCPU-minutes.", "Its runs, timed or not, include those on the perfect crystal, but not any shared ones behind its element's energy."]}}